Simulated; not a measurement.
{"formula": "ZnSnF6", "space_group": "R-3", "property": "point defect", "of": {"defect": "interstitial Zn"}, "method": {"name": "DD-RSH-CAM supercell at one k-point, with the atoms held where r²SCAN left them after a search in PBEsol, and corrected for its size", "program": "VASP 6.6.1, with our DFT code for the band gap and the permittivities, and pydefect 0.10.1 for the correction", "known_error": "This sort of defect wasn't checked systematically, but donors' levels deeper than 0.1 eV were 0.4 eV from measured ones on average, and anion vacancies' 0.2 eV."}, "notes": ["Charges from +2 to 0 were calculated, in a supercell of 64 atoms whose images lie 10.3 Å apart. There, at one mean-value k-point, away from Γ, VASP relaxed seven defect structures with PBEsol, and then, with r²SCAN, the best at each charge that the defect held. A relaxation stops, often at its first step in the second functional, once it is predicted to gain under 4 meV more in the first or 8 meV in the second, and that gain is counted. One that runs out of steps may have up to 50 meV left. The size correction (after Kumagai and Oba) uses a static permittivity of 5.7 to 6.4 by axis.", "VASP then ran DD-RSH-CAM on three of the defect's structures and on the perfect cell, with the atoms held. Those are the states that were stable in r²SCAN or might become so, and the hybrid hasn't tested any other charge. The valence-band top is the perfect cell's highest level, moved by r²SCAN's step from its k-point to the true top, and the gap of 10.7 eV is DD-RSH-CAM's by our DFT code. These values leave out spin–orbit coupling, which hardly changes the ground state's gap. DD-RSH-CAM's share of exact exchange falls from 100% at short range to 44% at long range, which is the inverse of the crystal's electronic permittivity, and is half way between at 0.3 Å.", "Only its likeliest places were calculated, so a lower one may have been missed. Only the nearest neighbours are listed, so longer bonds may be left out.", "In our tests on seven alkali halides, DD-RSH-CAM's gap was within 0.45 eV of the measured one in five, and 0.8 and 1.3 eV too wide in the two fluorides. So this gap may be too wide, and levels may lie nearer one edge or both than is given.", "The remaining notes are on the crystal's structure and ground state.", "The gap of a halide in r²SCAN is typically 25 to 35% too narrow, by our tests."], "caution": "Some of these results are doubtful; see the notes after them.", "values": {"host_band_gap_eV": 10.75, "stable_charges": [2, 0], "further_charges_may_be_stable": true, "transition_levels": [{"charges": "+2/0", "above_valence_band_eV": 8.18, "below_conduction_band_eV": 2.57}]}, "structure": {"cell": {"a": 5.137, "c": 13.936}, "sites": [["Zn", "3a", 0, 0, 0], ["Sn", "3b", 0, 0, 0.5], ["F", "18f", 0.0037, 0.373, 0.2488]], "relaxed_in": "r²SCAN", "starting_structure": "a calculated one from the Materials Project"}, "ground_state": {"method": "r²SCAN", "program": "our DFT code", "energy_above_hull_meV_per_atom": 0, "magnetic_order": "none"}, "notes_on_the_results": {"notes": ["As the Fermi level rises through the gap, the defect's charge goes from +2 to 0. (+2/0) lies 8.18 eV above the valence-band top and 2.57 eV below the conduction-band bottom. It takes more than one electron at once (negative U), and there the charge +1 lies 0.25 eV higher. No negative state was found to be stable in the gap.", "Counting from the valence-band top, the study from r²SCAN's energies, in HSE06's gap of 6.4 eV, has (+2/0) at 4.78 eV. That puts (+2/0) 1.58 eV below HSE06's conduction-band bottom.", "At a charge of +2, it has 6 F at 1.97 to 2.16 Å. At a charge of 0, it has 6 F at 1.99 to 2.07 Å.", "At a charge of 0, DD-RSH-CAM leaves a force of 1.0 eV/Å, net of any in the perfect cell, on an atom, so that state might gain up to some tenths of an eV by relaxing.", "No run was made at a negative charge, since the search stops where PBEsol shows no level of the defect's own for more electrons, so such a state isn't ruled out."]}, "run_times": {"this_property": ["Our DFT code, r²SCAN DFPT permittivity and Born charges with their ground state (8 atoms, 98 k-points, further k-points of its own for the field's response): 6 s on 16 vCPUs (AMD EPYC).", "Our DFT code, RPA@r²SCAN dielectric matrix at one q-point with its ground state (8 atoms, 4 k-points, 953 empty bands, 150 eV screening cutoff): 7 s on 16 vCPUs (AMD EPYC).", "Our DFT code, DD-RSH-CAM single point (8 atoms, 4×4×4 k-mesh): 16 s on 16 vCPUs (AMD EPYC).", "Our DFT code, r²SCAN single point (8 atoms, 98 k-points): 6 s on 4 vCPUs (AMD EPYC).", "Our DFT code, HSE06 single point (8 atoms, 4×4×4 k-mesh): 11 s on 16 vCPUs (AMD EPYC).", "Our DFT code, r²SCAN single point with band energies (8 atoms, 6×6×6 k-mesh, bands at 4 k-points): 7 s on 4 vCPUs (AMD EPYC).", "Our DFT code, r²SCAN DFPT Γ-point phonons, permittivity and Born charges with their ground state (8 atoms, 98 k-points, further k-points of its own for the field's response): 11 s on 16 vCPUs (AMD EPYC).", "pydefect, finite-size charge corrections, 9 runs: 2 s each on 4 vCPUs, summing to 18 s.", "Its runs, timed or not, include those on the perfect crystal, and the semilocal search for the defect's structures."]}}